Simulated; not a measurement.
{"formula": "Al2AsSe4", "space_group": "P4/nnc", "property": "relaxed structure and formation energy", "method": {"name": "r²SCAN+rVV10", "program": "dft"}, "notes": ["A learned potential took the relaxation's first steps, and DFT finished it. No distortion of lower symmetry was looked for, except any that an order of spins or orbitals brings, so the crystal may be unstable against one.", "The hull is built from a list of measured and predicted phases of these elements, in the same method. Most of those were relaxed by a learned potential and then loosely by DFT, which in a few left the potential's cell as it was.", "A label such as Al1 counts that element's sites, in the structure's order.", "The formation energy is relative to fcc Al, grey As and trigonal Se.", "Our list of phases has no other structure of this formula, so none was compared.", "The gap in r²SCAN+rVV10 is typically 20 to 30% too narrow, by our tests."], "values": {"formation_energy_eV_per_atom": -0.704, "energy_above_hull_meV_per_atom": 40, "cohesive_energy_eV_per_atom": 3.76, "band_gap_eV": 2.0, "gap_is_direct": false, "least_direct_gap_eV": 2.06, "density_g_per_cm3": 4.23, "volume_Å3_per_atom": 24.91, "magnetic_order": "none", "dimensions_of_bonding": 3, "is_polar": false, "nearest_neighbours_Å": {"Al–Se": 2.39, "As–As": 2.69}, "neighbours": {"Al1": "4 Se at 2.39 Å [AlSe₄ tetrahedron, angles 100 to 116°]", "Al2": "4 Se at 2.41 Å [AlSe₄ tetrahedron, angles 98 to 115°]", "As": "1 As at 2.69 Å and 4 Se at 2.75 Å", "Se": "2 Al at 2.39 and 2.41 Å (81° apart) and 1 As at 2.75 Å"}, "shortest_distances_of_other_pairs_Å": {"Al–Al": 3.12}, "lowest_mixture_of_other_formulas": [{"formula": "Al2Se3", "space_group": "Pnma", "share_of_atoms": 0.714, "formation_energy_eV_per_atom": -0.996, "structure_is_by_analogy": true}, {"formula": "As2Se3", "space_group": "P2_1/c", "share_of_atoms": 0.238, "formation_energy_eV_per_atom": -0.137, "structure_is_from": "the Materials Project"}, {"formula": "As", "share_of_atoms": 0.048}], "energy_above_that_mixture_meV_per_atom": 40}, "structure": {"origin_choice": 2, "cell": {"a": 7.473, "c": 12.49}, "sites": [["Al", "4c", 0.25, 0.75, 0.75], ["Al", "4d", 0.25, 0.75, 0], ["As", "4e", 0.25, 0.25, 0.1425], ["Se", "16k", 0.0749, 0.5792, 0.6262]], "relaxed_in": "r²SCAN+rVV10", "before_relaxation": {"source": "a guess, made by putting other elements into another crystal's structure, and relaxing or resizing it with learned potentials", "space_group": "P4/nnc", "origin_choice": 2, "cell": {"a": 7.623, "c": 12.481}, "sites": [["Al", "4c", 0.25, 0.75, 0.75], ["Al", "4d", 0.25, 0.75, 0], ["As", "4e", 0.25, 0.25, 0.1426], ["Se", "16k", 0.0732, 0.5876, 0.6262]]}}, "notes_on_the_results": {"notes": ["Through its 4 Se, each Al shares edges with 2 Al, and corners with 4 As. Through its 4 Se, As shares corners with 8 Al.", "The Al₂Se₃ in the mixture lies 5 meV per atom below a measured form, which is in space group Cc (COD 2310488).", "The relaxed crystal is itself among the listed phases, one built by analogy with a form of BiAl₂Se₄.", "No moments survive from a start with parallel spins.", "The band gap is indirect, from M to a point near k = (0.17, 0.17, 0). The least direct gap lies at a point near k = (0.17, 0.17, 0). Here k is in the reciprocal axes of the conventional cell."], "on_the_method": {"known_error": "On compounds with a large volume per atom in our tests, it missed measured formation enthalpies by 0.06 eV per atom and volumes by 1.7% on average. Its competing phases and elements may have used any of our builds. Put on one zero, their energies agreed within 0.13 meV per atom in nine of ten, but about one magnetic run in fifty ended in another state."}}, "run_times": {"relaxation_and_ground_state": ["The learned potential PET-MAD, first guess at the structure, which DFT may not use (28 atoms): 10 s on 4 vCPUs (AMD EPYC).", "r²SCAN+rVV10 single point, 2 runs (28 atoms): 11 s (75 k-points) and 12 s (18 k-points, spin-polarised) on 16 vCPUs (AMD EPYC).", "r²SCAN+rVV10 relaxation (28 atoms, 18 k-points, 6 steps): 14 s on 16 vCPUs (AMD EPYC).", "r²SCAN+rVV10 single point with band energies, 2 runs (28 atoms, 18 k-points): 13 s (bands at 18 k-points) and 17 s (bands at 24 k-points) on 16 vCPUs (AMD EPYC).", "Together these used 19 vCPU-minutes."]}}